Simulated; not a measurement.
{"material": "amorphous Y₀.₇B₀.₃O₁.₅ on 4H-SiC", "family": "amorphous insulators on GaN and silicon carbide", "design": {"channel": "4H-SiC", "host": "Y", "guest": "B", "share": 0.3, "nitrogen": 0}, "what": "one periodic stack of amorphous Y₀.₇B₀.₃O₁.₅ and 4H-SiC(0001), with two interfaces", "formula": "Y28B12C120H24O72Si120", "method": "Quenched from the melt with the learned potential PET-MAD, and partly relaxed in r²SCAN with the channel's inner planes held. The barriers use this stack's line-up, HSE06 edges for the channel, and dielectric-dependent PBE0 edges for the vibrating glass. The channel is two mirrored halves, whose backs are capped with hydrogen and face each other across a gap.", "check_against_measurements": {"summary": "Barriers for holes were compared with 18 photoemission values from three groups, mostly of simple oxides on GaN. A change of insulator within one group's values was 0.63 eV off, against 1.03 eV for predicting no change, but among the metal oxides alone it was hardly better than predicting no change. Barriers for electrons failed the same check (1.6 eV off, no better than no change), and oxynitrides, the interface's own dipole and the other properties are unchecked.", "properties": {"barrier for holes": {"bar": "missed, with an error in a change of 0.63 eV, where 0.5 was allowed and predicting no change gives 1.03", "least_change_taken_as_resolved": "0.65 eV"}}, "failed": {"barrier for electrons": "an error in a change of 1.63 eV, against a bar of 0.50 and 1.60 for predicting no change"}}, "known_limit": "Against 12 measured cases on GaN and SiC, ten of this method's conduction edges were within about 0.8 eV, as often high as low. MgO's was about 3 eV too low, and that of an oxide of Al and Ti 1.5 eV too high. So a change in the barrier for electrons between insulators was no better than predicting none.", "caveats": ["By our own rule, a cell is partly crystallised if its cations' strongest Bragg peak is over half a perfect crystal's. Glassy ones have 0.15 to 0.4 of it, and some lie between.", "The hybrid's gaps of these glasses can miss those of real films by about 2 eV either way. Silica's is 9.9 eV against a measured 8.9 (Afanas'ev and Stesmans, 2000), and MgO's barriers on GaN are 2.3 eV for holes and 0.1 for electrons, against a measured 1.2 and 2.8 (Supardan and colleagues, 2019)."], "quench_ps": 13.8, "partly_crystallised": false, "strongest_bragg_peak_of_the_cations": 0.242, "barriers_ev": {"electrons": 0.972, "holes": 2.383}, "r2scan_gap_at_one_k_point_ev": 1.862, "largest_force_left_ev_angstrom": 0.195, "structure_from_learned_potential": {"lattice_angstrom": [[9.228, 5.328, 0.0], [-9.228, 5.328, 0.0], [0.0, 0.0, 46.19]], "sites_fractional": [["Si", 0.0023, 0.5035, 0.5942], ["Si", 0.1674, 0.8356, 0.5927], ["Si", 0.9934, 0.9963, 0.5956], ["Si", 0.1701, 0.3348, 0.5957], ["Si", 0.3375, 0.6656, 0.5919], ["Si", 0.336, 0.1691, 0.5922], ["Si", 0.5014, 0.5041, 0.5915], ["Si", 0.6615, 0.8289, 0.5941], ["Si", 0.5002, 0.0084, 0.5937], ["Si", 0.666, 0.3332, 0.5927], ["Si", 0.8315, 0.6637, 0.594], ["Si", 0.8351, 0.1702, 0.5956], ["C", 0.1702, 0.6686, 0.58], ["C", 0.3337, 0.0022, 0.5789], ["C", 0.1644, 0.165, 0.5817], ["C", 0.3326, 0.4984, 0.5789], ["C", 0.5005, 0.8382, 0.5804], ["C", 0.5011, 0.3371, 0.5789], ["C", 0.6676, 0.6688, 0.5792], ["C", 0.8292, 0.9992, 0.5815], ["C", 0.669, 0.1681, 0.5798], ["C", 0.8336, 0.4991, 0.58], ["C", 0.9986, 0.8334, 0.5802], ["C", 0.0025, 0.3345, 0.5812], ["Si", 0.1671, 0.6667, 0.5389], ["Si", 0.3334, 0.0003, 0.5385], ["Si", 0.1657, 0.1661, 0.5397], ["Si", 0.3323, 0.499, 0.5384], ["Si", 0.5004, 0.8349, 0.539], ["Si", 0.5004, 0.3343, 0.5384], ["Si", 0.6673, 0.6675, 0.5386], ["Si", 0.8323, 0.9996, 0.5397], ["Si", 0.6675, 0.1668, 0.539], ["Si", 0.8333, 0.4996, 0.5391], ["Si", 0.9995, 0.8336, 0.5393], ["Si", 0.0004, 0.3333, 0.5397], ["C", 0.1667, 0.5, 0.5253], ["C", 0.3333, 0.8333, 0.5253], ["C", 0.1667, 1.0, 0.5253], ["C", 0.3333, 0.3333, 0.5253], ["C", 0.5, 0.6667, 0.5253], ["C", 0.5, 0.1667, 0.5253], ["C", 0.6667, 0.5, 0.5253], ["C", 0.8333, 0.8333, 0.5253], ["C", 0.6667, 1.0, 0.5253], ["C", 0.8333, 0.3333, 0.5253], ["C", 0.0, 0.6667, 0.5253], ["C", 0.0, 0.1667, 0.5253], ["Si", 0.1667, 0.5, 0.4843], ["Si", 0.3333, 0.8333, 0.4843], ["Si", 0.1667, 1.0, 0.4843], ["Si", 0.3333, 0.3333, 0.4843], ["Si", 0.5, 0.6667, 0.4843], ["Si", 0.5, 0.1667, 0.4843], ["Si", 0.6667, 0.5, 0.4843], ["Si", 0.8333, 0.8333, 0.4843], ["Si", 0.6667, 1.0, 0.4843], ["Si", 0.8333, 0.3333, 0.4843], ["Si", 0.0, 0.6667, 0.4843], ["Si", 0.0, 0.1667, 0.4843], ["C", 0.1667, 0.6667, 0.4706], ["C", 0.3333, 0.0, 0.4706], ["C", 0.1667, 0.1667, 0.4706], ["C", 0.3333, 0.5, 0.4706], ["C", 0.5, 0.8333, 0.4706], ["C", 0.5, 0.3333, 0.4706], ["C", 0.6667, 0.6667, 0.4706], ["C", 0.8333, 0.0, 0.4706], ["C", 0.6667, 0.1667, 0.4706], ["C", 0.8333, 0.5, 0.4706], ["C", 0.0, 0.8333, 0.4706], ["C", 0.0, 0.3333, 0.4706], ["Si", 0.1667, 0.6667, 0.4297], ["Si", 0.3333, 0.0, 0.4297], ["Si", 0.1667, 0.1667, 0.4297], ["Si", 0.3333, 0.5, 0.4297], ["Si", 0.5, 0.8333, 0.4297], ["Si", 0.5, 0.3333, 0.4297], ["Si", 0.6667, 0.6667, 0.4297], ["Si", 0.8333, 0.0, 0.4297], ["Si", 0.6667, 0.1667, 0.4297], ["Si", 0.8333, 0.5, 0.4297], ["Si", 0.0, 0.8333, 0.4297], ["Si", 0.0, 0.3333, 0.4297], ["C", 1.0, 0.5, 0.4163], ["C", 0.1667, 0.8333, 0.4163], ["C", 0.0, 0.0, 0.4163], ["C", 0.1667, 0.3333, 0.4163], ["C", 0.3333, 0.6667, 0.4163], ["C", 0.3333, 0.1667, 0.4163], ["C", 0.5, 0.5, 0.4163], ["C", 0.6667, 0.8333, 0.4163], ["C", 0.5, 1.0, 0.4163], ["C", 0.6667, 0.3333, 0.4163], ["C", 0.8333, 0.6667, 0.4163], ["C", 0.8333, 0.1667, 0.4163], ["Si", 1.0, 0.5, 0.3753], ["Si", 0.1667, 0.8333, 0.3753], ["Si", 0.0, 0.0, 0.3753], ["Si", 0.1667, 0.3333, 0.3753], ["Si", 0.3333, 0.6667, 0.3753], ["Si", 0.3333, 0.1667, 0.3753], ["Si", 0.5, 0.5, 0.3753], ["Si", 0.6667, 0.8333, 0.3753], ["Si", 0.5, 1.0, 0.3753], ["Si", 0.6667, 0.3333, 0.3753], ["Si", 0.8333, 0.6667, 0.3753], ["Si", 0.8333, 0.1667, 0.3753], ["C", 0.1667, 0.6667, 0.3616], ["C", 0.3333, 0.0, 0.3616], ["C", 0.1667, 0.1667, 0.3616], ["C", 0.3333, 0.5, 0.3616], ["C", 0.5, 0.8333, 0.3616], ["C", 0.5, 0.3333, 0.3616], ["C", 0.6667, 0.6667, 0.3616], ["C", 0.8333, 0.0, 0.3616], ["C", 0.6667, 0.1667, 0.3616], ["C", 0.8333, 0.5, 0.3616], ["C", 0.0, 0.8333, 0.3616], ["C", 0.0, 0.3333, 0.3616], ["H", 0.1667, 0.6667, 0.3384], ["H", 0.3333, 0.0, 0.3384], ["H", 0.1667, 0.1667, 0.3384], ["H", 0.3333, 0.5, 0.3384], ["H", 0.5, 0.8333, 0.3384], ["H", 0.5, 0.3333, 0.3384], ["H", 0.6667, 0.6667, 0.3384], ["H", 0.8333, 0.0, 0.3384], ["H", 0.6667, 0.1667, 0.3384], ["H", 0.8333, 0.5, 0.3384], ["H", 0.0, 0.8333, 0.3384], ["H", 0.0, 0.3333, 0.3384], ["Si", 0.0031, 0.5026, 0.0001], ["Si", 0.169, 0.8355, 0.9996], ["Si", 0.0, 0.0006, 0.0075], ["Si", 0.1667, 0.3347, 0.9993], ["Si", 0.3364, 0.6703, 0.9993], ["Si", 0.3358, 0.1674, 0.9982], ["Si", 0.4958, 0.5025, 0.9998], ["Si", 0.6666, 0.8335, 0.9985], ["Si", 0.5021, 0.0019, 0.9987], ["Si", 0.6683, 0.3339, 0.9993], ["Si", 0.8255, 0.6619, 0.9992], ["Si", 0.8375, 0.171, 0.9992], ["C", 0.169, 0.6702, 0.0135], ["C", 0.3346, 0.0015, 0.013], ["C", 0.1688, 0.1675, 0.0131], ["C", 0.3309, 0.5013, 0.0139], ["C", 0.502, 0.8362, 0.013], ["C", 0.5001, 0.3346, 0.0126], ["C", 0.6649, 0.6675, 0.0136], ["C", 0.8335, 0.0015, 0.0134], ["C", 0.668, 0.1673, 0.013], ["C", 0.8341, 0.5005, 0.0134], ["C", 0.9979, 0.8309, 0.0127], ["C", 0.0016, 0.3353, 0.0137], ["Si", 0.1677, 0.6673, 0.0543], ["Si", 0.3344, 0.0003, 0.054], ["Si", 0.168, 0.1677, 0.0549], ["Si", 0.3328, 0.5008, 0.0543], ["Si", 0.5, 0.8335, 0.054], ["Si", 0.5003, 0.3334, 0.0539], ["Si", 0.6657, 0.6664, 0.0542], ["Si", 0.8325, 0.0002, 0.055], ["Si", 0.6667, 0.1669, 0.054], ["Si", 0.8329, 0.4995, 0.0542], ["Si", 0.9995, 0.832, 0.0549], ["Si", 0.0003, 0.3342, 0.0543], ["C", 0.1667, 0.5, 0.068], ["C", 0.3333, 0.8333, 0.068], ["C", 0.1667, 1.0, 0.068], ["C", 0.3333, 0.3333, 0.068], ["C", 0.5, 0.6667, 0.068], ["C", 0.5, 0.1667, 0.068], ["C", 0.6667, 0.5, 0.068], ["C", 0.8333, 0.8333, 0.068], ["C", 0.6667, 1.0, 0.068], ["C", 0.8333, 0.3333, 0.068], ["C", 0.0, 0.6667, 0.068], ["C", 0.0, 0.1667, 0.068], ["Si", 0.1667, 0.5, 0.109], ["Si", 0.3333, 0.8333, 0.109], ["Si", 0.1667, 1.0, 0.109], ["Si", 0.3333, 0.3333, 0.109], ["Si", 0.5, 0.6667, 0.109], ["Si", 0.5, 0.1667, 0.109], ["Si", 0.6667, 0.5, 0.109], ["Si", 0.8333, 0.8333, 0.109], ["Si", 0.6667, 1.0, 0.109], ["Si", 0.8333, 0.3333, 0.109], ["Si", 0.0, 0.6667, 0.109], ["Si", 0.0, 0.1667, 0.109], ["C", 0.1667, 0.6667, 0.1227], ["C", 0.3333, 0.0, 0.1227], ["C", 0.1667, 0.1667, 0.1227], ["C", 0.3333, 0.5, 0.1227], ["C", 0.5, 0.8333, 0.1227], ["C", 0.5, 0.3333, 0.1227], ["C", 0.6667, 0.6667, 0.1227], ["C", 0.8333, 0.0, 0.1227], ["C", 0.6667, 0.1667, 0.1227], ["C", 0.8333, 0.5, 0.1227], ["C", 0.0, 0.8333, 0.1227], ["C", 0.0, 0.3333, 0.1227], ["Si", 0.1667, 0.6667, 0.1635], ["Si", 0.3333, 0.0, 0.1635], ["Si", 0.1667, 0.1667, 0.1635], ["Si", 0.3333, 0.5, 0.1635], ["Si", 0.5, 0.8333, 0.1635], ["Si", 0.5, 0.3333, 0.1635], ["Si", 0.6667, 0.6667, 0.1635], ["Si", 0.8333, 0.0, 0.1635], ["Si", 0.6667, 0.1667, 0.1635], ["Si", 0.8333, 0.5, 0.1635], ["Si", 0.0, 0.8333, 0.1635], ["Si", 0.0, 0.3333, 0.1635], ["C", 1.0, 0.5, 0.177], ["C", 0.1667, 0.8333, 0.177], ["C", 0.0, 0.0, 0.177], ["C", 0.1667, 0.3333, 0.177], ["C", 0.3333, 0.6667, 0.177], ["C", 0.3333, 0.1667, 0.177], ["C", 0.5, 0.5, 0.177], ["C", 0.6667, 0.8333, 0.177], ["C", 0.5, 1.0, 0.177], ["C", 0.6667, 0.3333, 0.177], ["C", 0.8333, 0.6667, 0.177], ["C", 0.8333, 0.1667, 0.177], ["Si", 1.0, 0.5, 0.218], ["Si", 0.1667, 0.8333, 0.218], ["Si", 0.0, 0.0, 0.218], ["Si", 0.1667, 0.3333, 0.218], ["Si", 0.3333, 0.6667, 0.218], ["Si", 0.3333, 0.1667, 0.218], ["Si", 0.5, 0.5, 0.218], ["Si", 0.6667, 0.8333, 0.218], ["Si", 0.5, 1.0, 0.218], ["Si", 0.6667, 0.3333, 0.218], ["Si", 0.8333, 0.6667, 0.218], ["Si", 0.8333, 0.1667, 0.218], ["C", 0.1667, 0.6667, 0.2317], ["C", 0.3333, 0.0, 0.2317], ["C", 0.1667, 0.1667, 0.2317], ["C", 0.3333, 0.5, 0.2317], ["C", 0.5, 0.8333, 0.2317], ["C", 0.5, 0.3333, 0.2317], ["C", 0.6667, 0.6667, 0.2317], ["C", 0.8333, 0.0, 0.2317], ["C", 0.6667, 0.1667, 0.2317], ["C", 0.8333, 0.5, 0.2317], ["C", 0.0, 0.8333, 0.2317], ["C", 0.0, 0.3333, 0.2317], ["H", 0.1667, 0.6667, 0.2549], ["H", 0.3333, 0.0, 0.2549], ["H", 0.1667, 0.1667, 0.2549], ["H", 0.3333, 0.5, 0.2549], ["H", 0.5, 0.8333, 0.2549], ["H", 0.5, 0.3333, 0.2549], ["H", 0.6667, 0.6667, 0.2549], ["H", 0.8333, 0.0, 0.2549], ["H", 0.6667, 0.1667, 0.2549], ["H", 0.8333, 0.5, 0.2549], ["H", 0.0, 0.8333, 0.2549], ["H", 0.0, 0.3333, 0.2549], ["O", 0.9768, 0.1642, 0.6865], ["O", 0.8422, 0.1719, 0.9646], ["O", 0.8413, 0.1734, 0.6313], ["Y", 0.7047, 0.1817, 0.9337], ["O", 0.7564, 0.4355, 0.7962], ["O", 0.1785, 0.8166, 0.7475], ["O", 0.3321, 0.1612, 0.9631], ["Y", 0.7886, 0.9909, 0.662], ["O", 0.5958, 0.5854, 0.8174], ["O", 0.1507, 0.8294, 0.9038], ["O", 0.4248, 0.4859, 0.7623], ["O", 0.848, 0.6305, 0.6986], ["Y", 0.9978, 0.3087, 0.7325], ["O", 0.0966, 0.6596, 0.8078], ["O", 0.1626, 0.8392, 0.9641], ["O", 0.7419, 0.7195, 0.7336], ["O", 0.0136, 0.5154, 0.629], ["O", 0.1867, 0.3424, 0.6313], ["O", 0.5003, 0.5265, 0.6272], ["Y", 0.757, 0.7914, 0.8358], ["O", 0.9906, 0.4809, 0.8587], ["Y", 0.6644, 0.0881, 0.861], ["Y", 0.9478, 0.4113, 0.8128], ["O", 0.6312, 0.7988, 0.6306], ["O", 0.1868, 0.1325, 0.6807], ["Y", 0.3778, 0.5785, 0.7182], ["B", 0.5713, 0.0339, 0.7057], ["O", 0.6885, 0.4189, 0.7482], ["O", 0.0236, 0.5092, 0.9077], ["B", 0.4651, 0.8136, 0.8363], ["B", 0.7704, 0.3968, 0.7689], ["O", 0.1162, 0.3519, 0.8038], ["Y", 0.4429, 0.298, 0.7549], ["O", 0.3218, 0.6515, 0.9026], ["B", 0.5051, 0.1822, 0.6386], ["O", 0.7893, 0.5722, 0.9068], ["Y", 0.0409, 0.389, 0.6606], ["O", 0.4761, 0.7759, 0.7462], ["B", 0.9393, 0.4181, 0.8853], ["O", 0.4723, 0.3692, 0.7076], ["O", 0.2009, 0.5993, 0.684], ["Y", 0.0663, 0.9485, 0.8745], ["Y", 0.9516, 0.1117, 0.8022], ["O", 0.501, 0.0074, 0.9628], ["Y", 0.7273, 0.6259, 0.7798], ["O", 0.4121, 0.904, 0.845], ["Y", 0.3081, 0.7918, 0.6576], ["O", 0.7688, 0.8644, 0.7895], ["O", 0.1708, 0.8388, 0.6279], ["Y", 0.293, 0.7256, 0.7758], ["O", 0.364, 0.2507, 0.8021], ["O", 0.017, 0.514, 0.9648], ["O", 0.8718, 0.3596, 0.7632], ["B", 0.1191, 0.2045, 0.6893], ["O", 0.3692, 0.1825, 0.6273], ["O", 0.8134, 0.178, 0.8244], ["O", 0.1666, 0.3295, 0.9647], ["Y", 0.9828, 0.8115, 0.6564], ["Y", 0.067, 0.6404, 0.7137], ["B", 0.4503, 0.1868, 0.8818], ["O", 0.2677, 0.0716, 0.7459], ["O", 0.2011, 0.3484, 0.6989], ["Y", 0.5912, 0.4459, 0.9351], ["O", 0.3288, 0.96, 0.7848], ["O", 0.9095, 0.3997, 0.6991], ["O", 0.9174, 0.7336, 0.8108], ["O", 0.8327, 0.8412, 0.6887], ["Y", 0.529, 0.7819, 0.9275], ["O", 0.487, 0.5082, 0.9649], ["Y", 0.3628, 0.4569, 0.8075], ["O", 0.4929, 0.0358, 0.6295], ["Y", 0.3794, 0.3533, 0.6627], ["O", 0.4762, 0.6255, 0.6708], ["O", 0.5339, 0.1994, 0.8582], ["O", 0.8265, 0.6548, 0.6286], ["Y", 0.3309, 0.0037, 0.9344], ["B", 0.2542, 0.9516, 0.7598], ["Y", 0.3243, 0.0517, 0.7003], ["O", 0.5041, 0.2248, 0.9098], ["O", 0.1299, 0.8465, 0.8407], ["B", 0.0447, 0.7452, 0.8185], ["O", 0.9732, 0.0074, 0.841], ["B", 0.4966, 0.6521, 0.641], ["O", 0.5876, 0.991, 0.9063], ["Y", 0.1998, 0.6973, 0.8718], ["O", 0.9682, 0.9811, 0.631], ["O", 0.6119, 0.6415, 0.9081], ["Y", 0.9856, 0.663, 0.9354], ["Y", 0.684, 0.3695, 0.6992], ["O", 0.4496, 0.9352, 0.6909], ["O", 0.3792, 0.6901, 0.8206], ["O", 0.6015, 0.858, 0.8466], ["Y", 0.1832, 0.4942, 0.9371], ["O", 0.6377, 0.3062, 0.6276], ["O", 0.836, 0.7888, 0.8827], ["Y", 0.7187, 0.9102, 0.7456], ["O", 0.3012, 0.1175, 0.8773], ["O", 0.5625, 0.1424, 0.7207], ["B", 0.7453, 0.6693, 0.8988], ["O", 0.6713, 0.8416, 0.9641], ["O", 0.4988, 0.2074, 0.6686], ["B", 0.8041, 0.728, 0.7071], ["O", 0.6946, 0.0248, 0.7042], ["O", 0.1576, 0.835, 0.6856], ["O", 0.3409, 0.6748, 0.9636], ["O", 0.9217, 0.1116, 0.7549], ["O", 0.3678, 0.6643, 0.6275], ["O", 0.176, 0.545, 0.7431], ["Y", 0.3475, 0.0701, 0.8266], ["O", 0.8174, 0.6502, 0.9642], ["O", 0.6713, 0.3333, 0.9636], ["O", 0.8269, 0.2818, 0.8909]]}, "structure_after_r2scan": {"lattice_angstrom": [[9.228, 5.328, 0.0], [-9.228, 5.328, 0.0], [0.0, 0.0, 46.19]], "sites_fractional": [["Si", 0.001, 0.501, 0.5942], ["Si", 0.1671, 0.8333, 0.593], ["Si", 0.9924, 0.994, 0.5955], ["Si", 0.1692, 0.3318, 0.595], ["Si", 0.3364, 0.6626, 0.5921], ["Si", 0.3347, 0.1663, 0.5917], ["Si", 0.5007, 0.501, 0.5911], ["Si", 0.6599, 0.8254, 0.5941], ["Si", 0.4994, 0.0058, 0.5934], ["Si", 0.6652, 0.3312, 0.5927], ["Si", 0.8314, 0.6625, 0.5941], ["Si", 0.8336, 0.1673, 0.5955], ["C", 0.1693, 0.6663, 0.5802], ["C", 0.3327, 0.9996, 0.5788], ["C", 0.1634, 0.1625, 0.5815], ["C", 0.3321, 0.4964, 0.5788], ["C", 0.4993, 0.8355, 0.5806], ["C", 0.5003, 0.3346, 0.5787], ["C", 0.667, 0.6664, 0.5792], ["C", 0.828, 0.9967, 0.5816], ["C", 0.6684, 0.1664, 0.5797], ["C", 0.8326, 0.4974, 0.5802], ["C", 0.9986, 0.8318, 0.5803], ["C", 0.0015, 0.3323, 0.5812], ["Si", 0.1672, 0.6664, 0.5391], ["Si", 0.3331, 0.9997, 0.5385], ["Si", 0.1655, 0.1655, 0.5395], ["Si", 0.3322, 0.4988, 0.5384], ["Si", 0.5002, 0.8346, 0.539], ["Si", 0.5003, 0.334, 0.5383], ["Si", 0.6673, 0.6671, 0.5386], ["Si", 0.8318, 0.999, 0.5397], ["Si", 0.6675, 0.1665, 0.539], ["Si", 0.8331, 0.4993, 0.5392], ["Si", 0.9997, 0.8334, 0.5393], ["Si", 0.0002, 0.3329, 0.5397], ["C", 0.1667, 0.5, 0.5253], ["C", 0.3333, 0.8333, 0.5253], ["C", 0.1667, 1.0, 0.5253], ["C", 0.3333, 0.3333, 0.5253], ["C", 0.5, 0.6667, 0.5253], ["C", 0.5, 0.1667, 0.5253], ["C", 0.6667, 0.5, 0.5253], ["C", 0.8333, 0.8333, 0.5253], ["C", 0.6667, 1.0, 0.5253], ["C", 0.8333, 0.3333, 0.5253], ["C", 0.0, 0.6667, 0.5253], ["C", 0.0, 0.1667, 0.5253], ["Si", 0.1667, 0.5, 0.4843], ["Si", 0.3333, 0.8333, 0.4843], ["Si", 0.1667, 1.0, 0.4843], ["Si", 0.3333, 0.3333, 0.4843], ["Si", 0.5, 0.6667, 0.4843], ["Si", 0.5, 0.1667, 0.4843], ["Si", 0.6667, 0.5, 0.4843], ["Si", 0.8333, 0.8333, 0.4843], ["Si", 0.6667, 1.0, 0.4843], ["Si", 0.8333, 0.3333, 0.4843], ["Si", 0.0, 0.6667, 0.4843], ["Si", 0.0, 0.1667, 0.4843], ["C", 0.1667, 0.6667, 0.4706], ["C", 0.3333, 0.0, 0.4706], ["C", 0.1667, 0.1667, 0.4706], ["C", 0.3333, 0.5, 0.4706], ["C", 0.5, 0.8333, 0.4706], ["C", 0.5, 0.3333, 0.4706], ["C", 0.6667, 0.6667, 0.4706], ["C", 0.8333, 0.0, 0.4706], ["C", 0.6667, 0.1667, 0.4706], ["C", 0.8333, 0.5, 0.4706], ["C", 0.0, 0.8333, 0.4706], ["C", 0.0, 0.3333, 0.4706], ["Si", 0.1667, 0.6667, 0.4297], ["Si", 0.3333, 0.0, 0.4297], ["Si", 0.1667, 0.1667, 0.4297], ["Si", 0.3333, 0.5, 0.4297], ["Si", 0.5, 0.8333, 0.4297], ["Si", 0.5, 0.3333, 0.4297], ["Si", 0.6667, 0.6667, 0.4297], ["Si", 0.8333, 0.0, 0.4297], ["Si", 0.6667, 0.1667, 0.4297], ["Si", 0.8333, 0.5, 0.4297], ["Si", 0.0, 0.8333, 0.4297], ["Si", 0.0, 0.3333, 0.4297], ["C", 1.0, 0.5, 0.4163], ["C", 0.1667, 0.8333, 0.4163], ["C", 0.0, 0.0, 0.4163], ["C", 0.1667, 0.3333, 0.4163], ["C", 0.3333, 0.6667, 0.4163], ["C", 0.3333, 0.1667, 0.4163], ["C", 0.5, 0.5, 0.4163], ["C", 0.6667, 0.8333, 0.4163], ["C", 0.5, 1.0, 0.4163], ["C", 0.6667, 0.3333, 0.4163], ["C", 0.8333, 0.6667, 0.4163], ["C", 0.8333, 0.1667, 0.4163], ["Si", 1.0, 0.5, 0.3753], ["Si", 0.1667, 0.8333, 0.3753], ["Si", 0.0, 0.0, 0.3753], ["Si", 0.1667, 0.3333, 0.3753], ["Si", 0.3333, 0.6667, 0.3753], ["Si", 0.3333, 0.1667, 0.3753], ["Si", 0.5, 0.5, 0.3753], ["Si", 0.6667, 0.8333, 0.3753], ["Si", 0.5, 1.0, 0.3753], ["Si", 0.6667, 0.3333, 0.3753], ["Si", 0.8333, 0.6667, 0.3753], ["Si", 0.8333, 0.1667, 0.3753], ["C", 0.1667, 0.6667, 0.3616], ["C", 0.3333, 0.0, 0.3616], ["C", 0.1667, 0.1667, 0.3616], ["C", 0.3333, 0.5, 0.3616], ["C", 0.5, 0.8333, 0.3616], ["C", 0.5, 0.3333, 0.3616], ["C", 0.6667, 0.6667, 0.3616], ["C", 0.8333, 0.0, 0.3616], ["C", 0.6667, 0.1667, 0.3616], ["C", 0.8333, 0.5, 0.3616], ["C", 0.0, 0.8333, 0.3616], ["C", 0.0, 0.3333, 0.3616], ["H", 0.1667, 0.6667, 0.3384], ["H", 0.3333, 0.0, 0.3384], ["H", 0.1667, 0.1667, 0.3384], ["H", 0.3333, 0.5, 0.3384], ["H", 0.5, 0.8333, 0.3384], ["H", 0.5, 0.3333, 0.3384], ["H", 0.6667, 0.6667, 0.3384], ["H", 0.8333, 0.0, 0.3384], ["H", 0.6667, 0.1667, 0.3384], ["H", 0.8333, 0.5, 0.3384], ["H", 0.0, 0.8333, 0.3384], ["H", 0.0, 0.3333, 0.3384], ["Si", 0.0013, 0.5019, 0.0005], ["Si", 0.1642, 0.832, 0.0001], ["Si", 0.9993, 0.9998, 0.0074], ["Si", 0.167, 0.3333, 0.9993], ["Si", 0.3347, 0.6686, 0.9993], ["Si", 0.3359, 0.1668, 0.9979], ["Si", 0.4976, 0.5035, 0.9994], ["Si", 0.666, 0.8329, 0.9985], ["Si", 0.5009, 0.9997, 0.999], ["Si", 0.6678, 0.3328, 0.9987], ["Si", 0.8275, 0.6651, 0.9996], ["Si", 0.8375, 0.1702, 0.9991], ["C", 0.1678, 0.6685, 0.0136], ["C", 0.333, 0.9998, 0.0126], ["C", 0.169, 0.1666, 0.0129], ["C", 0.3316, 0.5005, 0.0136], ["C", 0.5007, 0.8345, 0.013], ["C", 0.5002, 0.3344, 0.0122], ["C", 0.6649, 0.6676, 0.0136], ["C", 0.8329, 0.0008, 0.0133], ["C", 0.6675, 0.1665, 0.0128], ["C", 0.8327, 0.4999, 0.0131], ["C", 0.9978, 0.8317, 0.0138], ["C", 0.0016, 0.3347, 0.0135], ["Si", 0.1676, 0.667, 0.0543], ["Si", 0.3339, 0.0, 0.0539], ["Si", 0.1679, 0.1673, 0.0549], ["Si", 0.3329, 0.5006, 0.0542], ["Si", 0.4997, 0.833, 0.054], ["Si", 0.5003, 0.3334, 0.0536], ["Si", 0.6656, 0.6663, 0.0542], ["Si", 0.8324, 0.9999, 0.055], ["Si", 0.6668, 0.1669, 0.0539], ["Si", 0.8324, 0.4992, 0.0541], ["Si", 0.9994, 0.8323, 0.0553], ["Si", 0.0003, 0.3341, 0.0542], ["C", 0.1667, 0.5, 0.068], ["C", 0.3333, 0.8333, 0.068], ["C", 0.1667, 1.0, 0.068], ["C", 0.3333, 0.3333, 0.068], ["C", 0.5, 0.6667, 0.068], ["C", 0.5, 0.1667, 0.068], ["C", 0.6667, 0.5, 0.068], ["C", 0.8333, 0.8333, 0.068], ["C", 0.6667, 1.0, 0.068], ["C", 0.8333, 0.3333, 0.068], ["C", 0.0, 0.6667, 0.068], ["C", 0.0, 0.1667, 0.068], ["Si", 0.1667, 0.5, 0.109], ["Si", 0.3333, 0.8333, 0.109], ["Si", 0.1667, 1.0, 0.109], ["Si", 0.3333, 0.3333, 0.109], ["Si", 0.5, 0.6667, 0.109], ["Si", 0.5, 0.1667, 0.109], ["Si", 0.6667, 0.5, 0.109], ["Si", 0.8333, 0.8333, 0.109], ["Si", 0.6667, 1.0, 0.109], ["Si", 0.8333, 0.3333, 0.109], ["Si", 0.0, 0.6667, 0.109], ["Si", 0.0, 0.1667, 0.109], ["C", 0.1667, 0.6667, 0.1227], ["C", 0.3333, 0.0, 0.1227], ["C", 0.1667, 0.1667, 0.1227], ["C", 0.3333, 0.5, 0.1227], ["C", 0.5, 0.8333, 0.1227], ["C", 0.5, 0.3333, 0.1227], ["C", 0.6667, 0.6667, 0.1227], ["C", 0.8333, 0.0, 0.1227], ["C", 0.6667, 0.1667, 0.1227], ["C", 0.8333, 0.5, 0.1227], ["C", 0.0, 0.8333, 0.1227], ["C", 0.0, 0.3333, 0.1227], ["Si", 0.1667, 0.6667, 0.1635], ["Si", 0.3333, 0.0, 0.1635], ["Si", 0.1667, 0.1667, 0.1635], ["Si", 0.3333, 0.5, 0.1635], ["Si", 0.5, 0.8333, 0.1635], ["Si", 0.5, 0.3333, 0.1635], ["Si", 0.6667, 0.6667, 0.1635], ["Si", 0.8333, 0.0, 0.1635], ["Si", 0.6667, 0.1667, 0.1635], ["Si", 0.8333, 0.5, 0.1635], ["Si", 0.0, 0.8333, 0.1635], ["Si", 0.0, 0.3333, 0.1635], ["C", 1.0, 0.5, 0.177], ["C", 0.1667, 0.8333, 0.177], ["C", 0.0, 0.0, 0.177], ["C", 0.1667, 0.3333, 0.177], ["C", 0.3333, 0.6667, 0.177], ["C", 0.3333, 0.1667, 0.177], ["C", 0.5, 0.5, 0.177], ["C", 0.6667, 0.8333, 0.177], ["C", 0.5, 1.0, 0.177], ["C", 0.6667, 0.3333, 0.177], ["C", 0.8333, 0.6667, 0.177], ["C", 0.8333, 0.1667, 0.177], ["Si", 1.0, 0.5, 0.218], ["Si", 0.1667, 0.8333, 0.218], ["Si", 0.0, 0.0, 0.218], ["Si", 0.1667, 0.3333, 0.218], ["Si", 0.3333, 0.6667, 0.218], ["Si", 0.3333, 0.1667, 0.218], ["Si", 0.5, 0.5, 0.218], ["Si", 0.6667, 0.8333, 0.218], ["Si", 0.5, 1.0, 0.218], ["Si", 0.6667, 0.3333, 0.218], ["Si", 0.8333, 0.6667, 0.218], ["Si", 0.8333, 0.1667, 0.218], ["C", 0.1667, 0.6667, 0.2317], ["C", 0.3333, 0.0, 0.2317], ["C", 0.1667, 0.1667, 0.2317], ["C", 0.3333, 0.5, 0.2317], ["C", 0.5, 0.8333, 0.2317], ["C", 0.5, 0.3333, 0.2317], ["C", 0.6667, 0.6667, 0.2317], ["C", 0.8333, 0.0, 0.2317], ["C", 0.6667, 0.1667, 0.2317], ["C", 0.8333, 0.5, 0.2317], ["C", 0.0, 0.8333, 0.2317], ["C", 0.0, 0.3333, 0.2317], ["H", 0.1667, 0.6667, 0.2549], ["H", 0.3333, 0.0, 0.2549], ["H", 0.1667, 0.1667, 0.2549], ["H", 0.3333, 0.5, 0.2549], ["H", 0.5, 0.8333, 0.2549], ["H", 0.5, 0.3333, 0.2549], ["H", 0.6667, 0.6667, 0.2549], ["H", 0.8333, 0.0, 0.2549], ["H", 0.6667, 0.1667, 0.2549], ["H", 0.8333, 0.5, 0.2549], ["H", 0.0, 0.8333, 0.2549], ["H", 0.0, 0.3333, 0.2549], ["O", 0.9685, 0.1489, 0.6869], ["O", 0.8443, 0.1713, 0.9643], ["O", 0.839, 0.1681, 0.6313], ["Y", 0.6967, 0.1588, 0.9337], ["O", 0.7051, 0.3716, 0.7918], ["O", 0.1669, 0.7811, 0.7492], ["O", 0.3403, 0.1641, 0.9622], ["Y", 0.7828, 0.9818, 0.6612], ["O", 0.5746, 0.5448, 0.8182], ["O", 0.1408, 0.8096, 0.9039], ["O", 0.4392, 0.4551, 0.7641], ["O", 0.8434, 0.6218, 0.6966], ["Y", 0.9857, 0.286, 0.7313], ["O", 0.0836, 0.6288, 0.8082], ["O", 0.1489, 0.8285, 0.9646], ["O", 0.7152, 0.6914, 0.7307], ["O", 0.0111, 0.5105, 0.6291], ["O", 0.1843, 0.335, 0.6308], ["O", 0.4982, 0.5193, 0.627], ["Y", 0.7377, 0.7463, 0.8366], ["O", 0.975, 0.4535, 0.8582], ["Y", 0.6547, 0.0505, 0.8616], ["Y", 0.926, 0.3789, 0.8122], ["O", 0.6282, 0.7927, 0.6308], ["O", 0.1744, 0.1124, 0.6789], ["Y", 0.3843, 0.5436, 0.7197], ["B", 0.5677, 0.0276, 0.7065], ["O", 0.7038, 0.4221, 0.7435], ["O", 0.005, 0.4844, 0.9074], ["B", 0.447, 0.7706, 0.8364], ["B", 0.7674, 0.3836, 0.7654], ["O", 0.0972, 0.3189, 0.8051], ["Y", 0.4583, 0.2619, 0.7563], ["O", 0.3093, 0.6292, 0.9028], ["B", 0.5037, 0.1768, 0.638], ["O", 0.7512, 0.5147, 0.9104], ["Y", 0.0345, 0.3772, 0.6593], ["O", 0.468, 0.7418, 0.7472], ["B", 0.9243, 0.3909, 0.8849], ["O", 0.4553, 0.3428, 0.7092], ["O", 0.1876, 0.5844, 0.6828], ["Y", 0.0482, 0.9185, 0.8741], ["Y", 0.9307, 0.0784, 0.8031], ["O", 0.498, 0.0026, 0.963], ["Y", 0.6935, 0.5937, 0.7779], ["O", 0.3863, 0.8527, 0.8465], ["Y", 0.3018, 0.7786, 0.6585], ["O", 0.7546, 0.828, 0.7888], ["O", 0.172, 0.8355, 0.6283], ["Y", 0.2793, 0.6841, 0.7757], ["O", 0.3443, 0.2059, 0.8014], ["O", 0.0118, 0.5118, 0.965], ["O", 0.8894, 0.3751, 0.7621], ["B", 0.1115, 0.189, 0.6875], ["O", 0.3669, 0.178, 0.6269], ["O", 0.7936, 0.1479, 0.8235], ["O", 0.1696, 0.326, 0.9645], ["Y", 0.9861, 0.812, 0.6566], ["Y", 0.0595, 0.6206, 0.7133], ["B", 0.4255, 0.1461, 0.8795], ["O", 0.2705, 0.0399, 0.7457], ["O", 0.1972, 0.3345, 0.6955], ["Y", 0.5385, 0.3885, 0.9352], ["O", 0.3363, 0.9284, 0.7837], ["O", 0.8999, 0.3823, 0.6983], ["O", 0.8894, 0.6817, 0.8111], ["O", 0.8272, 0.8336, 0.6888], ["Y", 0.5239, 0.7484, 0.9281], ["O", 0.4928, 0.5107, 0.9643], ["Y", 0.3458, 0.4116, 0.8075], ["O", 0.4931, 0.0334, 0.6293], ["Y", 0.3705, 0.3416, 0.6609], ["O", 0.4731, 0.612, 0.6711], ["O", 0.5142, 0.15, 0.8577], ["O", 0.8284, 0.6576, 0.6287], ["Y", 0.3177, 0.9778, 0.9364], ["B", 0.2547, 0.9186, 0.7595], ["Y", 0.3211, 0.0462, 0.6991], ["O", 0.4717, 0.1783, 0.9081], ["O", 0.1077, 0.8176, 0.8393], ["B", 0.0235, 0.7081, 0.818], ["O", 0.9363, 0.9686, 0.8432], ["B", 0.4928, 0.6423, 0.6412], ["O", 0.5973, 0.9618, 0.907], ["Y", 0.1837, 0.6697, 0.8718], ["O", 0.9653, 0.9776, 0.6309], ["O", 0.5849, 0.596, 0.9053], ["Y", 0.963, 0.6428, 0.935], ["Y", 0.6828, 0.3662, 0.6962], ["O", 0.4473, 0.9304, 0.6911], ["O", 0.3657, 0.6491, 0.8199], ["O", 0.5877, 0.8237, 0.845], ["Y", 0.1695, 0.4854, 0.9381], ["O", 0.6359, 0.304, 0.6277], ["O", 0.8244, 0.734, 0.884], ["Y", 0.7059, 0.887, 0.7447], ["O", 0.281, 0.0947, 0.8725], ["O", 0.5598, 0.1379, 0.7213], ["B", 0.7196, 0.6158, 0.8994], ["O", 0.6682, 0.8408, 0.964], ["O", 0.4955, 0.2005, 0.6681], ["B", 0.7924, 0.7131, 0.7054], ["O", 0.6896, 0.0162, 0.7054], ["O", 0.1538, 0.8234, 0.687], ["O", 0.3351, 0.6692, 0.9635], ["O", 0.8994, 0.0931, 0.7565], ["O", 0.3656, 0.6573, 0.6279], ["O", 0.1787, 0.5106, 0.742], ["Y", 0.333, 0.0275, 0.8253], ["O", 0.8295, 0.6688, 0.9649], ["O", 0.6664, 0.3262, 0.9628], ["O", 0.8161, 0.2522, 0.8902]]}, "definitions": "The barrier for holes is the channel's valence edge less the insulator's, and that for electrons is the insulator's conduction edge less the channel's. By our own rule, the glass's valence edge passes over one filled level for every 20 anions, which in oxides usually puts it 0.2 to 0.7 eV under the highest, and with nitrogen can put it further. Its conduction edge passes over up to as many empty levels that are spread over fewer than ten atoms.", "run_times": ["r²SCAN and HSE06 on the channel's crystal (8 atoms): 8 s on 16 vCPUs (Intel Xeon).", "melt, quench and vibrations of the glass with PET-MAD, 6 runs (100 atoms): 1,463 to 1,581 s each on 4 vCPUs (AMD EPYC).", "r²SCAN relaxation of the glass in the DFT code, 6 runs (100 atoms): 143 to 268 s each on 16 vCPUs (AMD EPYC).", "levels of the glass in the DFT code, once with HSE06 and twice with dielectric-dependent PBE0, 6 runs (100 atoms): 179 to 656 s each on 16 vCPUs (AMD EPYC, Intel Xeon).", "melt and quench of the insulator on the channel with PET-MAD, 10 runs (280 atoms): 1,084 to 1,749 s each on 16 vCPUs (AMD EPYC, Intel Xeon).", "r²SCAN relaxation of the stack in the DFT code, 10 runs (376 atoms): 214 to 684 s each on 16 vCPUs (AMD EPYC, Intel Xeon)."]}